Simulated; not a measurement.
{"formula": "Cu2GeS3", "space_group": "Imm2", "property": "point defect", "of": {"defect": "Cu vacancy"}, "method": {"name": "HSE06 supercell at one k-point, with the atoms held where r²SCAN left them after a search in PBEsol, and corrected for its size", "program": "VASP 6.6.1, with our DFT code for the band gap and the permittivities, and pydefect 0.10.1 for the correction", "known_error": "This sort of defect wasn't checked systematically, but donors' levels deeper than 0.1 eV were 0.3 eV from measured ones on average, and anion vacancies' 0.5 eV; those tests had no host whose gap r²SCAN closes."}, "notes": ["Charges from +1 to −1 were calculated, in a supercell of 54 atoms whose images lie 11.1 Å apart. There, at one mean-value k-point, away from Γ, VASP relaxed six defect structures with PBEsol, and then, with r²SCAN, the best at each charge that the defect held. A relaxation stops, often at its first step in the second functional, once it is predicted to gain under 4 meV more in the first or 8 meV in the second, and that gain is counted. One that runs out of steps may have up to 50 meV left. The size correction (after Kumagai and Oba) uses a static permittivity of 9.1 to 12.6 by axis, from our DFT code's perturbation theory with r²SCAN. That functional gives this crystal next to no gap, so the permittivity is a rough one, from a coarse k-mesh that avoids the points of high symmetry, and with the response to a field in HSE06.", "A shallow level's depth isn't the hybrid's own, since the model takes its mass and permittivity from the study in r²SCAN.", "The remaining notes are on the crystal's structure and ground state.", "r²SCAN puts Cu's and Ag's filled d levels too high, so such a compound's gap is typically 0.6 to 1.1 eV too narrow, and can close."], "caution": "Some of these results are doubtful; see the notes after them.", "values": {"host_band_gap_eV": 0.65, "stable_charges": [0, -1], "transition_levels": [{"charges": "0/-1", "above_valence_band_eV": 0.04, "below_conduction_band_eV": 0.61, "kind": "shallow acceptor"}]}, "structure": {"cell": {"a": 3.748, "b": 11.105, "c": 5.277}, "sites": [["Cu", "4d", 0, 0.3334, 0], ["Ge", "2a", 0, 0, 0.0304], ["S", "2b", 0, 0.5, 0.2591], ["S", "4d", 0, 0.1678, 0.2562]], "relaxed_in": "r²SCAN", "starting_structure": "a calculated one from the Materials Project"}, "ground_state": {"method": "r²SCAN", "program": "our DFT code", "energy_above_hull_meV_per_atom": 11, "magnetic_order": "none"}, "notes_on_the_results": {"notes": ["VASP then ran HSE06 on two of the defect's structures and on the perfect cell, with the atoms held. Those are the states that were stable in r²SCAN or might become so, and the hybrid hasn't tested any other charge. The valence-band top is the perfect cell's highest level, moved by r²SCAN's step from its k-point to the true top, and the gap of 0.6 eV is HSE06's by our DFT code.", "As the Fermi level rises through the gap, the defect's charge goes from 0 to −1. (0/−1) is shallow: no deeper state of its hole was found, and a hydrogen-like model with a calculated band mass of 0.29 free-electron masses binds it by roughly 0.037 eV. No positive state was found to be stable in the gap.", "Counting from the valence-band top, the study from r²SCAN's energies, in the same gap, has (0/−1) shallow, about 0.037 eV from the valence-band top by a hydrogen-like model.", "At a charge of −1, its 4 nearest S (at first 2.27 to 2.30 Å away) move about 0.05 Å inwards.", "In HSE06 some of the charge is in a band at a charge of 0, so that state is left out.", "These further numbers aren't settled. A state at a charge of 0 isn't counted, since some of the charge is in a band. If it is counted, then by HSE06's own states, at 0 and −1, (0/−1) lies 0.00 eV inside the valence band. The energy of so spread a hole depends on the cell. At its one k-point, the perfect crystal's highest filled level lies 0.24 eV below the valence-band top, and the hole gains up to 0.13 eV by exchange with itself.", "With so narrow a gap in r²SCAN the bands are far from parabolic, so the band mass is rough, and so is a shallow level's depth.", "In r²SCAN the crystal's bands meet or nearly do, so its step to the valence-band top is rough.", "Another form of this crystal is 2 meV per atom lower, so this one may be unstable to a distortion that this supercell can't hold."]}, "run_times": {"this_property": ["Our DFT code, r²SCAN single point (6 atoms, 72 k-points): 6 s on 4 vCPUs (AMD EPYC).", "Our DFT code, HSE06 single point with band energies, 2 runs (6 atoms, 135 k-points): 45 s (bands at 2 k-points) and 61 s (bands at 4 k-points) on 16 vCPUs (AMD EPYC).", "Our DFT code, HSE06 single point (6 atoms, 135 k-points): 24 s on 16 vCPUs (AMD EPYC).", "Our DFT code, r²SCAN single point with band energies (6 atoms, 243 k-points, bands at 4 k-points): 8 s on 4 vCPUs (AMD EPYC).", "Our DFT code, r²SCAN DFPT permittivity and Born charges with their ground state, stopped by an error (6 atoms, 72 k-points): 67 s on 16 vCPUs (AMD EPYC).", "Our DFT code, HSE06 DFPT permittivity and Born charges with their ground state (6 atoms, 72 k-points): 11 min on 16 vCPUs (AMD EPYC).", "Our DFT code, r²SCAN DFPT Γ-point phonons with their ground state (6 atoms, 72 k-points): 5.8 min on 4 vCPUs (AMD EPYC).", "pydefect, finite-size charge corrections, 6 runs: 2 s each on 4 vCPUs, summing to 12 s.", "Its runs, timed or not, include those on the perfect crystal, and the semilocal search for the defect's structures."]}}